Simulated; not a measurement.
{"formula": "CuScSnTe3", "space_group": "Pnma", "property": "effective masses", "method": {"name": "r²SCAN+rVV10 without spin–orbit coupling or phonons, as the bare bands' conductivity masses, averaged over each edge's carriers at 300 K", "program": "The DFT code and BoltzTraP2 26.3.1", "known_error": "In our tests against HSE06 with spin–orbit coupling, r²SCAN's mean masses were 8% off for the electrons of 12 semiconductors and 13% off for the holes of nine, which were mostly too light."}, "notes": ["A carrier's mass is the harmonic mean over directions.", "The distance to the next band is the least at one k-point, among the states within 0.1 eV of the edge.", "Spin–orbit coupling on its heavy atoms can change the masses markedly.", "Coordinates of k are in the reciprocal axes of the conventional cell.", "The remaining notes are on the crystal's structure and ground state.", "r²SCAN+rVV10 puts Cu's and Ag's filled d levels too high, so such a compound's gap is typically 0.6 to 1.1 eV too narrow, and can close.", "With spin–orbit coupling a gap in r²SCAN+rVV10 is usually too narrow, so it needn't be nearer the real one than the gap without."], "caution": "Some of these results are doubtful; see the notes after them.", "structure": {"cell": {"a": 10.769, "b": 4.163, "c": 14.143}, "sites": [["Cu", "4c", 0.2445, 0.25, 0.2237], ["Sc", "4c", 0.0275, 0.25, 0.7413], ["Sn", "4c", 0.288, 0.25, 0.5041], ["Te", "4c", 0.0425, 0.25, 0.1157], ["Te", "4c", 0.27, 0.25, 0.8343], ["Te", "4c", 0.4208, 0.25, 0.104]], "relaxed_in": "r²SCAN+rVV10", "starting_structure": "a calculated one from the Open Quantum Materials Database"}, "values": {"electron_mass_mₑ": 0.51, "electron_masses_by_direction_mₑ": {"along c": 0.48, "along b": 0.49, "along a": 0.58}, "electron_density_of_states_mass_mₑ": 1.5, "effective_density_of_conduction_states_at_300_K_per_cm3": 4.8e+19, "conduction_bottom_at": "zone-boundary point k = (0, 0.5, 0.5)", "distance_to_the_next_conduction_band_eV": 0.0, "hole_mass_mₑ": 0.5, "hole_masses_by_direction_mₑ": {"along b": 0.27, "along c": 0.8, "along a": 0.91}, "hole_density_of_states_mass_mₑ": 0.67, "effective_density_of_valence_states_at_300_K_per_cm3": 1.4e+19, "valence_top_at": "Γ", "distance_to_the_next_valence_band_eV": 0.07}, "ground_state": {"method": "r²SCAN+rVV10", "program": "dft", "energy_above_hull_meV_per_atom": 43, "magnetic_order": "none"}, "notes_on_the_results": {"notes": ["Two bands meet at the conduction bottom, to within 5 meV.", "A check of the slopes at some points suggests that the interpolation makes the holes about 12% too heavy.", "The remaining notes are on the crystal's structure and ground state.", "The ground state's band edges weren't searched for again with spin–orbit coupling, so its gap with that may be too wide."]}, "run_times": {"this_property": ["r²SCAN+rVV10 single point with band energies, 6 runs (24 atoms, 48 k-points): from 37 s (bands at 24 k-points) to 2.2 min (bands at 254 k-points) on 16 vCPUs, summing to 8.8 min.", "BoltzTraP2, band interpolation and Boltzmann transport (24 atoms, 10 bands, 651 irreducible k-points): 12 s on 4 vCPUs (AMD EPYC).", "Together these used 2.4 vCPU-hours."]}}